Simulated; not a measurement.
{"material": "amorphous Y₀.₉Ga₀.₁O₁.₅ on 4H-SiC", "family": "amorphous insulators on GaN and silicon carbide", "design": {"channel": "4H-SiC", "host": "Y", "guest": "Ga", "share": 0.1, "nitrogen": 0}, "what": "one cell of amorphous Y₀.₉Ga₀.₁O₁.₅", "formula": "Ga4Y36O60", "method": "Quenched from the melt with the learned potential PET-MAD, which also gave the vibrations, and relaxed with its cell in r²SCAN (our DFT code). The gap with vibrations is from one snapshot, so its difference from the gap at rest is noisy. A gap is at Γ. It passes over one filled level for every 20 anions, and up to as many empty ones that are spread over fewer than ten atoms. The optical permittivity is from r²SCAN in VASP.", "check_against_measurements": {"summary": "Barriers for holes were compared with 18 photoemission values from three groups, mostly of simple oxides on GaN. A change of insulator within one group's values was 0.63 eV off, against 1.03 eV for predicting no change, but among the metal oxides alone it was hardly better than predicting no change. Barriers for electrons failed the same check (1.6 eV off, no better than no change), and oxynitrides, the interface's own dipole and the other properties are unchecked.", "properties": {"barrier for holes": {"bar": "missed, with an error in a change of 0.63 eV, where 0.5 was allowed and predicting no change gives 1.03", "least_change_taken_as_resolved": "0.65 eV"}}, "failed": {"barrier for electrons": "an error in a change of 1.63 eV, against a bar of 0.50 and 1.60 for predicting no change"}}, "known_limit": "Against 12 measured cases on GaN and SiC, ten of this method's conduction edges were within about 0.8 eV, as often high as low. MgO's was about 3 eV too low, and that of an oxide of Al and Ti 1.5 eV too high. So a change in the barrier for electrons between insulators was no better than predicting none.", "caveats": ["By our own rule, a cell is partly crystallised if its cations' strongest Bragg peak is over half a perfect crystal's. Glassy ones have 0.15 to 0.4 of it, and some lie between.", "The hybrid's gaps of these glasses can miss those of real films by about 2 eV either way. Silica's is 9.9 eV against a measured 8.9 (Afanas'ev and Stesmans, 2000), and MgO's barriers on GaN are 2.3 eV for holes and 0.1 for electrons, against a measured 1.2 and 2.8 (Supardan and colleagues, 2019)."], "quench_ps": 13.8, "partly_crystallised": true, "density_g_cm3": 4.998, "optical_permittivity_zz": 3.782, "gap_ev": {"r2scan": 3.913, "hse06": 4.911, "dielectric_dependent_pbe0": 5.772, "dielectric_dependent_pbe0_with_vibrations": 5.573}, "cations": {"Ga": {"anions_around": 4.0, "median_bond_angstrom": 1.844}, "Y": {"anions_around": 6.194, "median_bond_angstrom": 2.299}}, "largest_force_left_ev_angstrom": 0.024, "structure_from_learned_potential": {"lattice_angstrom": [[11.399, 0.0, 0.0], [0.0, 11.399, 0.0], [0.0, 0.0, 11.399]], "sites_fractional": [["O", 0.1183, 0.6537, 0.8183], ["Y", 0.548, 0.1561, 0.5917], ["Y", 0.4741, 0.0233, 0.8579], ["Y", 0.6586, 0.3104, 0.3524], ["O", 0.2304, 0.435, 0.8457], ["O", 0.5144, 0.5374, 0.685], ["O", 0.3847, 0.1904, 0.928], ["Y", 0.293, 0.2477, 0.7613], ["Y", 0.9826, 0.9097, 0.0493], ["Y", 0.2248, 0.6557, 0.4252], ["O", 0.9668, 0.0506, 0.3763], ["O", 0.8454, 0.3294, 0.2773], ["Y", 0.6851, 0.5921, 0.6083], ["Y", 0.2303, 0.1342, 0.0342], ["O", 0.622, 0.1459, 0.951], ["O", 0.8379, 0.6999, 0.7039], ["O", 0.3921, 0.0934, 0.698], ["O", 0.3067, 0.6019, 0.5973], ["Y", 0.9064, 0.6216, 0.8732], ["O", 0.9152, 0.5682, 0.26], ["Y", 0.8044, 0.469, 0.1267], ["Ga", 0.5565, 0.4166, 0.7788], ["O", 0.1586, 0.1006, 0.6395], ["O", 0.1403, 0.839, 0.4964], ["O", 0.3457, 0.693, 0.9067], ["Y", 0.9856, 0.4425, 0.387], ["O", 0.4748, 0.3107, 0.6899], ["Y", 0.422, 0.1107, 0.3141], ["O", 0.5917, 0.1627, 0.2135], ["Y", 0.8572, 0.3665, 0.6349], ["O", 0.5916, 0.4916, 0.4495], ["O", 0.6317, 0.005, 0.6914], ["Y", 0.9634, 0.7706, 0.5696], ["O", 0.1167, 0.285, 0.0961], ["O", 0.6762, 0.8696, 0.2007], ["O", 0.1368, 0.782, 0.033], ["O", 0.6119, 0.8915, 0.9393], ["Y", 0.7447, 0.869, 0.779], ["O", 0.3176, 0.9523, 0.9627], ["O", 0.2307, 0.5409, 0.0829], ["O", 0.5795, 0.3845, 0.9294], ["Y", 0.9736, 0.195, 0.2008], ["Y", 0.1956, 0.8362, 0.854], ["O", 0.1331, 0.5373, 0.3077], ["Y", 0.5239, 0.5672, 0.2831], ["O", 0.4921, 0.712, 0.1441], ["Ga", 0.8012, 0.6262, 0.3581], ["O", 0.4317, 0.9469, 0.2022], ["O", 0.9745, 0.2733, 0.5249], ["Ga", 0.5274, 0.8307, 0.2573], ["O", 0.843, 0.8025, 0.9493], ["O", 0.7151, 0.4323, 0.7384], ["Y", 0.6738, 0.7314, 0.0508], ["O", 0.0577, 0.5975, 0.5288], ["O", 0.4663, 0.0042, 0.4817], ["O", 0.3562, 0.4999, 0.3549], ["O", 0.2374, 0.3512, 0.5916], ["O", 0.1321, 0.2016, 0.8696], ["O", 0.5266, 0.7523, 0.3959], ["Y", 0.2348, 0.3969, 0.2182], ["O", 0.9745, 0.4503, 0.7698], ["O", 0.7477, 0.5771, 0.9752], ["O", 0.0505, 0.9542, 0.8781], ["O", 0.8103, 0.7644, 0.4438], ["O", 0.8993, 0.9478, 0.6542], ["Y", 0.3264, 0.8036, 0.0951], ["Y", 0.0724, 0.6494, 0.1653], ["Y", 0.2909, 0.9756, 0.5724], ["Y", 0.6063, 0.8838, 0.52], ["O", 0.3467, 0.2345, 0.1742], ["Y", 0.0485, 0.3676, 0.9416], ["Y", 0.4216, 0.6959, 0.7266], ["O", 0.982, 0.5329, 0.0293], ["Y", 0.1487, 0.2146, 0.4836], ["O", 0.9799, 0.8218, 0.2293], ["Y", 0.5074, 0.2761, 0.0677], ["O", 0.8241, 0.515, 0.4875], ["O", 0.7042, 0.6279, 0.229], ["Y", 0.8331, 0.9198, 0.3057], ["Y", 0.6658, 0.0311, 0.0944], ["O", 0.8576, 0.2012, 0.7458], ["Y", 0.1281, 0.933, 0.3167], ["O", 0.7215, 0.0065, 0.4355], ["O", 0.7199, 0.2445, 0.5314], ["O", 0.3277, 0.8567, 0.7137], ["O", 0.2459, 0.0686, 0.3964], ["O", 0.4793, 0.2564, 0.4352], ["O", 0.6037, 0.7606, 0.6723], ["Y", 0.1453, 0.5118, 0.6783], ["O", 0.8505, 0.0379, 0.1374], ["O", 0.597, 0.4102, 0.1916], ["O", 0.1038, 0.0374, 0.1479], ["Y", 0.7453, 0.2763, 0.8844], ["Y", 0.8512, 0.1018, 0.5319], ["Ga", 0.2332, 0.5768, 0.9274], ["O", 0.8705, 0.3045, 0.0191], ["Y", 0.0166, 0.0902, 0.7612], ["O", 0.2302, 0.771, 0.2637], ["O", 0.1016, 0.3002, 0.322], ["Y", 0.4179, 0.4334, 0.53]]}, "structure_after_r2scan": {"lattice_angstrom": [[11.446, -0.204, 0.101], [-0.204, 11.357, -0.279], [0.101, -0.279, 11.359]], "sites_fractional": [["O", 0.1205, 0.6545, 0.8176], ["Y", 0.5464, 0.16, 0.5895], ["Y", 0.4709, 0.0235, 0.8523], ["Y", 0.6626, 0.3131, 0.3529], ["O", 0.2266, 0.4369, 0.8412], ["O", 0.5151, 0.5414, 0.6952], ["O", 0.3825, 0.1916, 0.9261], ["Y", 0.2923, 0.25, 0.7615], ["Y", 0.9845, 0.906, 0.051], ["Y", 0.2292, 0.6569, 0.4251], ["O", 0.9689, 0.0495, 0.3818], ["O", 0.8485, 0.3256, 0.2738], ["Y", 0.6859, 0.5916, 0.6111], ["Y", 0.226, 0.1335, 0.03], ["O", 0.6194, 0.1404, 0.9541], ["O", 0.8373, 0.6973, 0.7068], ["O", 0.3904, 0.0964, 0.6964], ["O", 0.3101, 0.6029, 0.5956], ["Y", 0.9068, 0.6201, 0.8728], ["O", 0.9167, 0.5649, 0.2615], ["Y", 0.8038, 0.4676, 0.1231], ["Ga", 0.5561, 0.4218, 0.7838], ["O", 0.155, 0.1005, 0.6385], ["O", 0.1404, 0.8376, 0.4972], ["O", 0.3451, 0.6977, 0.905], ["Y", 0.9866, 0.4424, 0.3854], ["O", 0.473, 0.3153, 0.6888], ["Y", 0.4196, 0.1124, 0.3125], ["O", 0.5913, 0.1637, 0.2147], ["Y", 0.8585, 0.3715, 0.6334], ["O", 0.5918, 0.4992, 0.45], ["O", 0.628, 0.0107, 0.6941], ["Y", 0.9634, 0.7673, 0.5716], ["O", 0.1095, 0.2856, 0.0957], ["O", 0.6731, 0.8716, 0.2014], ["O", 0.1374, 0.7823, 0.0329], ["O", 0.611, 0.886, 0.9375], ["Y", 0.7425, 0.8687, 0.7801], ["O", 0.3202, 0.9536, 0.9673], ["O", 0.2301, 0.5451, 0.0803], ["O", 0.5791, 0.379, 0.9298], ["Y", 0.9784, 0.1881, 0.2103], ["Y", 0.199, 0.8382, 0.8555], ["O", 0.1342, 0.5383, 0.3049], ["Y", 0.5264, 0.5673, 0.2837], ["O", 0.491, 0.7055, 0.1434], ["Ga", 0.8017, 0.623, 0.3591], ["O", 0.4353, 0.9442, 0.2013], ["O", 0.9734, 0.2777, 0.5199], ["Ga", 0.5239, 0.8302, 0.2577], ["O", 0.8408, 0.8044, 0.9493], ["O", 0.7132, 0.4327, 0.7368], ["Y", 0.6727, 0.7296, 0.0487], ["O", 0.0605, 0.5937, 0.5307], ["O", 0.4657, 0.0061, 0.478], ["O", 0.3574, 0.4977, 0.3537], ["O", 0.2402, 0.3492, 0.5918], ["O", 0.1319, 0.2032, 0.8697], ["O", 0.5155, 0.7539, 0.3944], ["Y", 0.235, 0.3984, 0.2147], ["O", 0.9759, 0.4512, 0.7699], ["O", 0.7495, 0.5744, 0.9763], ["O", 0.0592, 0.9587, 0.8831], ["O", 0.8133, 0.7637, 0.4472], ["O", 0.8972, 0.9452, 0.6582], ["Y", 0.3292, 0.8014, 0.0934], ["Y", 0.074, 0.6492, 0.1668], ["Y", 0.2899, 0.9767, 0.5713], ["Y", 0.5997, 0.8859, 0.5227], ["O", 0.3448, 0.2324, 0.1737], ["Y", 0.0444, 0.3669, 0.9412], ["Y", 0.4228, 0.701, 0.7258], ["O", 0.9817, 0.5362, 0.0261], ["Y", 0.1449, 0.2121, 0.4834], ["O", 0.9788, 0.8197, 0.2279], ["Y", 0.5092, 0.2718, 0.0693], ["O", 0.8233, 0.5135, 0.4861], ["O", 0.7075, 0.6323, 0.2304], ["Y", 0.8311, 0.9147, 0.307], ["Y", 0.6672, 0.0294, 0.0954], ["O", 0.8613, 0.1997, 0.7371], ["Y", 0.1266, 0.9306, 0.3178], ["O", 0.7219, 0.0017, 0.4399], ["O", 0.7205, 0.2456, 0.5308], ["O", 0.3351, 0.8636, 0.7143], ["O", 0.2471, 0.0673, 0.3988], ["O", 0.483, 0.2588, 0.4364], ["O", 0.6063, 0.7629, 0.6687], ["Y", 0.1464, 0.5095, 0.676], ["O", 0.8524, 0.0338, 0.142], ["O", 0.6053, 0.4087, 0.1931], ["O", 0.1059, 0.0372, 0.1535], ["Y", 0.7381, 0.2704, 0.8736], ["Y", 0.8488, 0.1033, 0.5397], ["Ga", 0.2298, 0.5805, 0.9259], ["O", 0.8616, 0.3092, 0.0035], ["Y", 0.0157, 0.0857, 0.7637], ["O", 0.2299, 0.7709, 0.2634], ["O", 0.1081, 0.2999, 0.3248], ["Y", 0.4178, 0.4339, 0.5302]]}, "run_times": ["r²SCAN and HSE06 on the channel's crystal in our DFT code (8 atoms): 8 s on 16 vCPUs (Intel Xeon).", "melt, quench and vibrations of the glass with PET-MAD, 6 runs (100 atoms): 735 to 2,559 s each on 4 vCPUs (AMD EPYC, Intel Xeon).", "r²SCAN relaxation of the glass in our DFT code, 6 runs (100 atoms): 115 to 402 s each on 16 vCPUs (AMD EPYC, Intel Xeon).", "levels of the glass in our DFT code, once with HSE06 and twice with dielectric-dependent PBE0, 6 runs (100 atoms): 218 to 368 s each on 16 vCPUs (AMD EPYC).", "melt and quench of the insulator on the channel with PET-MAD, 10 runs (275 atoms): 762 to 2,189 s each on 16 vCPUs (AMD EPYC, Intel Xeon).", "r²SCAN relaxation of the stack in our DFT code, 10 runs (371 atoms): 197 to 675 s each on 16 vCPUs (AMD EPYC, Intel Xeon)."]}